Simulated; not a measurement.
{"formula": "NiIrAu", "space_group": "P4/nmm", "property": "orbital make-up of the electronic states", "method": {"name": "r²SCAN, with Löwdin's projections of the states", "program": "our DFT code", "known_error": "In our tests on 61 crystals, our DFT code and VASP agreed within 0.05 eV on a centre and 1 point on a share nine times in ten, but another choice of orbitals often changes a share by 10 to 60% of itself, and typically moves a centre by 0.1 eV, or by 0.3 for an early metal's d and 0.7 for a metal's p."}, "notes": ["Our DFT code projects the states on free atoms' orbitals, made orthogonal by Löwdin's method, and our own script averages over energy, so counts and shares are approximate.", "A shell's centre is the mean energy of the middle 80% of its filled states, over all its element's atoms, and its marks are the means around their 10% and 90% points. Its count includes its share of the bonds, so a formally empty shell has one too.", "Energies are from the Fermi level, and states are counted down to −12 eV. A shell may have gaps between its marks, so its centre is a mean and needn't be a level. Weight in a distant band can pull a mark far out, and the centre too.", "Densities of states are of both spins, and are converged to about 5%, except beside narrow peaks and in dips. Those at the Fermi level are averaged over about 0.1 eV, so beside a steep edge they take in its tail.", "The rest of the states lies in shells that aren't named, such as most elements' outer s, or in no orbital, as between the atoms. Most metals' empty p shells aren't projected on, so their neighbours' counts and shares take in part of that weight.", "These states are calculated without spin–orbit coupling, which would split Au 5d and Ir 5d.", "The remaining notes are on the crystal's structure and ground state.", "r²SCAN can give a metal moments that are too large, or that the real one lacks, and can choose the wrong order."], "values": {"filled_shells": {"Ni 3d": {"electrons_per_atom": 8.8, "centre_eV": -1.84, "lower_mark_eV": -4.1, "upper_mark_eV": -0.5}, "Ir 5d": {"electrons_per_atom": 7.9, "centre_eV": -3.71, "lower_mark_eV": -6.5, "upper_mark_eV": -0.8}, "Au 5d": {"electrons_per_atom": 9.7, "centre_eV": -4.55, "lower_mark_eV": -6.5, "upper_mark_eV": -2.2}}, "states_at_the_fermi_level_per_eV_per_atom": 0.77, "mean_states_per_eV_per_atom_in_ranges_from_the_fermi_level": {"−1.5 to 0 eV": 1.35, "−0.3 to 0 eV": 0.91, "0 to 0.3 eV": 0.65, "0 to 1.5 eV": 0.63}, "shares_at_the_fermi_level_percent": {"Ni 3d": 45, "Ir 5d": 38, "Au 5d": 5, "the rest": 13}, "states_at_the_fermi_level_per_eV_per_atom_of_its_element": {"Ni 3d": 1.05, "Ir 5d": 0.87, "Au 5d": 0.11}}, "structure": {"origin_choice": 2, "cell": {"a": 2.735, "c": 11.349}, "sites": [["Ni", "2c", 0.25, 0.25, 0.2316], ["Ir", "2c", 0.25, 0.25, 0.9173], ["Au", "2c", 0.25, 0.25, 0.6015]], "relaxed_in": "r²SCAN", "starting_structure": "a calculated one from the Alexandria database"}, "ground_state": {"method": "r²SCAN", "program": "our DFT code", "energy_above_hull_meV_per_atom": 68, "magnetic_order": "antiferromagnetic"}, "notes_on_the_results": {"notes": ["Within 1.5 eV of the Fermi level the density of states, per eV and atom and averaged over about 0.1 eV, is highest (1.87) at the lower end of that range. Within 1.5 eV of the Fermi level it is lowest (0.30) at the upper end of that range."]}, "run_times": {"this_property": ["Our DFT code, r²SCAN single point with density of states (12 atoms, 507 k-points, 1,728-point k-mesh for the density of states, spin-polarised): 45 s on 16 vCPUs (AMD EPYC)."]}}